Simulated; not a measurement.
{"molecule": "Fe(CO)4(NMe3)", "what": "The cross section and rate for the ionisation of tetracarbonyl(trimethylamine)iron by electrons, with its polarisability, in the gas", "formula": "C7H9FeNO4", "ligands": {"CO": "carbonyl", "NMe3": "trimethylamine"}, "about": "Each species is calculated as one molecule in vacuum, in its lowest form found. Molecules are chosen to fill series, and some have never been made.", "series": ["The ions of M(CO)4(NMe3), in the gas", "The ions of Fe(CO)4L (L neutral), in the gas"], "method": {"structure": "The lowest form found of the neutral, a singlet, from starts that the learned potential OrbMol-v2 proposed. It was relaxed in ωB97X-D3(BJ), in PySCF.", "cross_section": "The binary-encounter-Bethe (BEB) model of Kim and Rudd (Phys. Rev. A 50, 3954), a formula with no fitted constant, on the binding and kinetic energies of Hartree–Fock orbitals from PySCF 2.15.1. Those are in def2-TZVP. The level with the largest share (89%) of the orbital that ωB97X-D3(BJ)'s ion lacks is moved to ωB97M-V's vertical ionisation energy, as is any that lies above that, and the others keep Hartree–Fock's energies, which are often too deep. The rates depend strongly on those levels, so they're rougher than the peak. It's the total over all the ions that a collision gives, but leaves out excitation followed by autoionisation. Orbitals of like energies are listed together. Atoms beyond Ne have that basis uncontracted, and SBKJC core potentials, after Huo and Kim (Chem. Phys. Lett. 319, 576). Ionisation from those cores is left out.", "on_G₀W₀'s_levels": "The same sum, on ωB97X-D3(BJ)'s orbitals in that basis, with their binding energies from PySCF's G₀W₀ (density-fitted, by analytic continuation), and with no level moved. Each estimates a band of the photoelectron spectrum, without spin–orbit coupling, though beyond about 20 eV a real band often breaks up into satellites. Levels that DFT puts deeper than 40 eV only keep DFT's energies, and are marked so. A level's make-up is Löwdin's, in the free atoms' orbitals.", "dipole_and_polarisability": "ωB97M-V without its VV10 term, in PySCF, with all electrons in x2c-TZVPPall and diffuse functions. The polarisability is the electronic part alone, from the dipole in small static fields."}, "checks_against_measurements": ["On 1 measured peak cross section of a transition metal's compound, BEB on Hartree–Fock's levels is off by 0.30 Å² (2.0%), but that is too few to judge. BEB on G₀W₀'s levels is off by 9.7%.", "The rates, and the cross sections away from the peak, aren't checked.", "On 23 measured first photoelectron bands of transition metals' compounds (mostly closed shells), G₀W₀ is off by a mean of 0.25 eV (2.6%) and at most 0.7 eV, which passes the limit of 5% that was set beforehand. Their deeper levels aren't checked.", "On 16 measured polarisabilities (of hydrides, halides, three metallocenes and OsO4), ωB97M-V is off by a mean of 0.31 Å³ (3.6%), which passes the limit of 6% that was set beforehand, as do its trends. It had no case like this one, so this counts as unchecked."], "doubts": ["Some of these results are doubtful; see the notes after them."], "vertical_ionisation_energy_eV": {"ωB97M-V": 7.17, "PBE0-D3(BJ)": 7.32, "r²SCAN-D4": 7.57, "B2GP-PLYP-D3(BJ)": 8.52}, "Hartree–Fock_orbitals_[binding_eV,kinetic_eV,electrons]": [[8.4, 103.1, 4, "moved to the ionisation energy"], [12.2, 43.9, 2], [12.6, 161.3, 4], [14.6, 37.0, 4], [15.0, 30.2, 2], [15.7, 59.3, 2], [15.8, 33.4, 4], [16.4, 58.6, 4], [16.7, 52.5, 8], [17.2, 53.2, 4], [17.6, 55.9, 4], [18.3, 33.4, 4], [18.5, 42.3, 2], [19.4, 42.4, 2], [21.4, 69.9, 6], [22.5, 55.4, 2], [23.2, 38.8, 2], [26.8, 36.7, 4], [34.7, 46.1, 2], [40.5, 77.2, 8], [73.6, 104.0, 6], [114.1, 56.5, 2], [308.2, 436.1, 14], [425.0, 602.0, 2], [561.5, 794.4, 8]], "BEB_cross_section_Å²": {"8 eV": 0.194, "10 eV": 0.682, "12 eV": 1.12, "15 eV": 2.0, "20 eV": 5.41, "30 eV": 12.8, "50 eV": 20.1, "70 eV": 22.6, "100 eV": 23.2, "200 eV": 20.0, "500 eV": 12.6, "1000 eV": 7.86}, "its_peak": {"eV": 94, "Å²": 23.3}, "BEB_rate_coefficient_for_Maxwellian_electrons_m³_per_s": {"kT = 2 eV": {"value": 7.4e-16, "with_the_methods'_highest_and_lowest_ionisation_energies": [3.4e-16, 7.4e-16]}, "kT = 3 eV": {"value": 4.1e-15, "with_the_methods'_highest_and_lowest_ionisation_energies": [2.6e-15, 4.1e-15]}, "kT = 5 eV": {"value": 2.3e-14, "with_the_methods'_highest_and_lowest_ionisation_energies": [1.9e-14, 2.3e-14]}, "kT = 10 eV": {"value": 1.3e-13, "with_the_methods'_highest_and_lowest_ionisation_energies": [1.2e-13, 1.3e-13]}}, "on_G₀W₀'s_levels": {"G₀W₀_levels_[binding_eV,kinetic_eV,electrons,make-up]": [[7.3, 114.8, 4, "53% Fe 3d"], [8.5, 150.7, 4, "79% Fe 3d"], [11.1, 46.6, 2, "53% N 2p, 21% H 1s"], [13.7, 37.5, 4, "50% C 2p, 30% H 1s"], [14.0, 70.7, 2, "31% O 2p, 25% C 2s"], [14.1, 31.4, 2, "56% C 2p, 40% H 1s"], [14.2, 56.4, 4, "31% C 2p, 25% O 2p"], [14.7, 42.2, 4, "47% C 2p, 21% H 1s"], [15.1, 53.6, 12, "58% O 2p, 31% C 2p"], [15.7, 52.8, 4, "55% O 2p, 36% C 2p"], [16.1, 54.3, 2, "46% O 2p, 27% C 2p"], [16.9, 34.0, 4, "48% C 2p, 21% H 1s"], [17.4, 38.7, 2, "37% C 2p"], [18.3, 69.3, 6, "50% O 2p"], [19.1, 51.3, 2, "30% C 2s, 21% C 2p"], [20.8, 39.6, 2, "35% H 1s, 24% C 2s"], [23.8, 37.8, 4, "46% C 2s, 30% H 1s"], [29.7, 47.1, 2, "44% N 2s, 25% C 2s"], [34.1, 78.3, 8, "58% O 2s"], [63.2, 103.6, 6, "98% Fe 3p", "DFT's"], [98.5, 56.2, 2, "95% Fe 3s", "DFT's"], [281.9, 435.4, 14, "99% C 1s", "DFT's"], [394.2, 601.5, 2, "100% N 1s", "DFT's"], [524.7, 793.7, 8, "100% O 1s", "DFT's"]], "BEB_cross_section_Å²": {"8 eV": 0.136, "10 eV": 0.743, "12 eV": 1.44, "15 eV": 2.82, "20 eV": 7.92, "30 eV": 16.5, "50 eV": 24.5, "70 eV": 27.1, "100 eV": 27.5, "200 eV": 23.3, "500 eV": 14.6, "1000 eV": 9.06}, "its_peak": {"eV": 89, "Å²": 27.6}, "BEB_rate_coefficient_for_Maxwellian_electrons_m³_per_s": {"kT = 2 eV": 8.8e-16, "kT = 3 eV": 5.3e-15, "kT = 5 eV": 3.1e-14, "kT = 10 eV": 1.7e-13}, "agreement": "Its first level, at 7.32 eV, is 2% above ωB97M-V's vertical ionisation energy. Its peak is 19% above that on Hartree–Fock's levels, and its rate at kT = 3 eV is 31% above theirs."}, "in_ωB97M-V": {"dipole_moment_D": 4.81, "mean_polarisability_Å³": 20.1}, "atoms_in_ωB97X-D3(BJ)_Å": "Fe 0.000 0.000 0.000; C -1.052 1.006 -1.064; O -1.722 1.637 -1.753; C 1.794 0.085 -0.165; O 2.936 0.127 -0.280; C -0.044 -1.310 -1.208; O -0.073 -2.151 -1.984; C -0.738 -1.109 1.216; O -1.207 -1.829 1.979; C 0.864 1.181 2.614; N 0.047 1.569 1.445; C 0.629 2.798 0.865; C -1.316 1.886 1.921; H 0.885 1.999 3.356; H 1.890 0.960 2.296; H 0.443 0.284 3.083; H 1.652 2.602 0.522; H 0.031 3.125 0.006; H 0.650 3.606 1.618; H -1.282 2.699 2.668; H -1.942 2.201 1.077; H -1.768 0.997 2.378", "notes_on_the_results": {"doubts": ["The double hybrid lies 0.96 eV outside the other functionals' range for the vertical ionisation energy. Either side may be wrong, as where one determinant describes a species badly."]}, "run_times": ["ωB97X-D3(BJ) relaxations of a neutral species, with its vibrations, and its single points in four functionals and with spin–orbit coupling, and its ions at that structure, its Hartree–Fock orbitals and its dipole in small fields, in PySCF (22 atoms): 1,764 s on 16 vCPUs (AMD EPYC).", "ωB97X-D3(BJ) single points of a neutral and its cation, with the neutral's Hartree–Fock orbitals and G0W0 levels, in PySCF (22 atoms): 371 s on 16 vCPUs (AMD EPYC)."]}